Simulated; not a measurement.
{"series": "Ions by the loss of SiH3 from M(SiH3)Cl, in the gas", "what_changes": "the central atom, M", "about": "These values are gathered from the members' own records, and the series may have further members that aren't given here. A pair of members is compared in the methods that have both. The methods disagree on it if two put it in opposite orders, each by more than any stated margin, and it's otherwise too close to tell if one is within that margin. Signs are counted likewise. A percentage is null where the mean size is within the margin. Agreement between methods doesn't show that they're right.", "quantities": [{"quantity": "the threshold at 0 K of dissociative attachment, with the electron on what is lost, in eV", "methods_and_checks": ["A threshold is the least energy that an electron has to bring for the parts at rest, with no barrier or resonance calculated, and a negative one means that the step gives out energy. Single points in PySCF, in a triple-zeta basis with diffuse functions (quadruple zeta for CCSD(T)), on ωB97X-D3(BJ) structures, with a shared spin–orbit shift and, unless the value is vertical, zero-point energy. A member may never have been made. Each ion has the lowest form that any start reached. Other isomers weren't searched for, and may lie lower. Thresholds of attachment aren't checked against measurements."], "members": [{"member": "e⁻ + Mg(SiH3)Cl → MgCl + SiH3⁻", "ωB97M-V": 1.17, "PBE0-D3(BJ)": 1.13, "r²SCAN-D4": 1.05, "B2GP-PLYP-D3(BJ)": 1.22, "CCSD(T)": 1.18}, {"member": "e⁻ + Al(SiH3)Cl → AlCl + SiH3⁻", "ωB97M-V": -0.58, "PBE0-D3(BJ)": -0.15, "r²SCAN-D4": -0.07, "B2GP-PLYP-D3(BJ)": -0.21, "CCSD(T)": -0.39}, {"member": "e⁻ + Si(SiH3)Cl → SiCl + SiH3⁻", "ωB97M-V": 1.03, "PBE0-D3(BJ)": 1.06, "r²SCAN-D4": 0.98, "B2GP-PLYP-D3(BJ)": 1.14, "CCSD(T)": 1.04}, {"member": "e⁻ + Se(SiH3)Cl → SeCl + SiH3⁻", "ωB97M-V": 1.55, "PBE0-D3(BJ)": 1.62, "r²SCAN-D4": 1.58, "B2GP-PLYP-D3(BJ)": 1.74, "CCSD(T)": 1.61}, {"member": "e⁻ + Te(SiH3)Cl → TeCl + SiH3⁻", "ωB97M-V": 1.07, "PBE0-D3(BJ)": 1.18, "r²SCAN-D4": 1.11, "B2GP-PLYP-D3(BJ)": 1.28, "CCSD(T)": 1.11}], "agreement": {"margin": 0.05, "all methods": {"on_each_member's_sign": {"agree": 5, "disagree": 0}, "on_each_pair's_order": {"agree": 8, "disagree": 1, "too_close_to_tell": 1}}, "PBE0-D3(BJ) against ωB97M-V": {"on_each_member's_sign": {"agree": 5, "disagree": 0}, "on_each_pair's_order": {"agree": 8, "disagree": 0, "too_close_to_tell": 2}, "mean_difference": 0.12, "mean_absolute_difference_as_percent_of_the_mean_size": 12.6, "mean_absolute_difference_in_changes_between_members_as_percent_of_their_mean_size": 23.2}, "r²SCAN-D4 against ωB97M-V": {"on_each_member's_sign": {"agree": 5, "disagree": 0}, "on_each_pair's_order": {"agree": 8, "disagree": 1, "too_close_to_tell": 1}, "mean_difference": 0.082, "mean_absolute_difference_as_percent_of_the_mean_size": 13.9, "mean_absolute_difference_in_changes_between_members_as_percent_of_their_mean_size": 30.7}, "B2GP-PLYP-D3(BJ) against ωB97M-V": {"on_each_member's_sign": {"agree": 5, "disagree": 0}, "on_each_pair's_order": {"agree": 8, "disagree": 1, "too_close_to_tell": 1}, "mean_difference": 0.186, "mean_absolute_difference_as_percent_of_the_mean_size": 17.2, "mean_absolute_difference_in_changes_between_members_as_percent_of_their_mean_size": 16.8}, "CCSD(T) against ωB97M-V": {"on_each_member's_sign": {"agree": 5, "disagree": 0}, "on_each_pair's_order": {"agree": 9, "disagree": 0, "too_close_to_tell": 1}, "mean_difference": 0.062, "mean_absolute_difference_as_percent_of_the_mean_size": 5.7, "mean_absolute_difference_in_changes_between_members_as_percent_of_their_mean_size": 9.3}}}, {"quantity": "the threshold at 0 K of dissociative ionisation, in eV", "methods_and_checks": ["A threshold is the least energy that an electron has to bring for the parts at rest, with no barrier or resonance calculated, and a negative one means that the step gives out energy. Single points in PySCF, in a triple-zeta basis with diffuse functions (quadruple zeta for CCSD(T)), on ωB97X-D3(BJ) structures, with a shared spin–orbit shift and, unless the value is vertical, zero-point energy. A member may never have been made. Each ion has the lowest form that any start reached. Other isomers weren't searched for, and may lie lower. The check that follows covers only the members that are marked as within it. On 16 measured thresholds of dissociative ionisation (of halomethanes, three hydrides and three carbonyls), ωB97M-V is off by a mean of 0.25 eV (2.1%), which passes the limit of 3% that was set beforehand, as do its trends."], "members": [{"member": "e⁻ + Mg(SiH3)Cl → MgCl⁺ + SiH3 + 2 e⁻", "ωB97M-V": 10.25, "PBE0-D3(BJ)": 10.27, "r²SCAN-D4": 10.11, "B2GP-PLYP-D3(BJ)": 10.22, "CCSD(T)": 10.25}, {"member": "e⁻ + Al(SiH3)Cl → AlCl⁺ + SiH3 + 2 e⁻", "ωB97M-V": 10.16, "PBE0-D3(BJ)": 10.29, "r²SCAN-D4": 10.17, "B2GP-PLYP-D3(BJ)": 10.17, "CCSD(T)": 10.23}, {"member": "e⁻ + Si(SiH3)Cl → SiCl⁺ + SiH3 + 2 e⁻", "ωB97M-V": 9.59, "PBE0-D3(BJ)": 9.82, "r²SCAN-D4": 9.73, "B2GP-PLYP-D3(BJ)": 9.66, "CCSD(T)": 9.72}, {"member": "e⁻ + Se(SiH3)Cl → SeCl⁺ + SiH3 + 2 e⁻", "ωB97M-V": 12.33, "PBE0-D3(BJ)": 12.21, "r²SCAN-D4": 12.08, "B2GP-PLYP-D3(BJ)": 12.25, "CCSD(T)": 12.31}, {"member": "e⁻ + Te(SiH3)Cl → TeCl⁺ + SiH3 + 2 e⁻", "ωB97M-V": 11.41, "PBE0-D3(BJ)": 11.33, "r²SCAN-D4": 11.16, "B2GP-PLYP-D3(BJ)": 11.33, "CCSD(T)": 11.33}], "agreement": {"margin": 0.05, "all methods": {"on_each_member's_sign": {"agree": 5, "disagree": 0}, "on_each_pair's_order": {"agree": 9, "disagree": 1}}, "PBE0-D3(BJ) against ωB97M-V": {"on_each_member's_sign": {"agree": 5, "disagree": 0}, "on_each_pair's_order": {"agree": 9, "disagree": 0, "too_close_to_tell": 1}, "mean_difference": 0.036, "mean_absolute_difference_as_percent_of_the_mean_size": 1.1, "mean_absolute_difference_in_changes_between_members_as_percent_of_their_mean_size": 13.5}, "r²SCAN-D4 against ωB97M-V": {"on_each_member's_sign": {"agree": 5, "disagree": 0}, "on_each_pair's_order": {"agree": 9, "disagree": 1}, "mean_difference": -0.098, "mean_absolute_difference_as_percent_of_the_mean_size": 1.5, "mean_absolute_difference_in_changes_between_members_as_percent_of_their_mean_size": 15.5}, "B2GP-PLYP-D3(BJ) against ωB97M-V": {"on_each_member's_sign": {"agree": 5, "disagree": 0}, "on_each_pair's_order": {"agree": 9, "disagree": 0, "too_close_to_tell": 1}, "mean_difference": -0.022, "mean_absolute_difference_as_percent_of_the_mean_size": 0.5, "mean_absolute_difference_in_changes_between_members_as_percent_of_their_mean_size": 5.8}, "CCSD(T) against ωB97M-V": {"on_each_member's_sign": {"agree": 5, "disagree": 0}, "on_each_pair's_order": {"agree": 9, "disagree": 0, "too_close_to_tell": 1}, "mean_difference": 0.02, "mean_absolute_difference_as_percent_of_the_mean_size": 0.6, "mean_absolute_difference_in_changes_between_members_as_percent_of_their_mean_size": 7.6}}}, {"quantity": "the threshold at 0 K of dissociative attachment, with the electron on what remains, in eV", "methods_and_checks": ["A threshold is the least energy that an electron has to bring for the parts at rest, with no barrier or resonance calculated, and a negative one means that the step gives out energy. Single points in PySCF, in a triple-zeta basis with diffuse functions (quadruple zeta for CCSD(T)), on ωB97X-D3(BJ) structures, with a shared spin–orbit shift and, unless the value is vertical, zero-point energy. A member may never have been made. Each ion has the lowest form that any start reached. Other isomers weren't searched for, and may lie lower. Thresholds of attachment aren't checked against measurements."], "members": [{"member": "e⁻ + Mg(SiH3)Cl → MgCl⁻ + SiH3", "ωB97M-V": 1.0, "PBE0-D3(BJ)": 0.93, "r²SCAN-D4": 0.94, "B2GP-PLYP-D3(BJ)": 0.99, "CCSD(T)": 0.97}, {"member": "e⁻ + Al(SiH3)Cl → AlCl⁻ + SiH3", "ωB97M-V": 0.86, "PBE0-D3(BJ)": 0.89, "r²SCAN-D4": 0.87, "B2GP-PLYP-D3(BJ)": 0.94, "CCSD(T)": 0.84}, {"member": "e⁻ + Si(SiH3)Cl → SiCl⁻ + SiH3", "ωB97M-V": 1.36, "PBE0-D3(BJ)": 1.07, "r²SCAN-D4": 0.88, "B2GP-PLYP-D3(BJ)": 1.22, "CCSD(T)": 1.19}, {"member": "e⁻ + Se(SiH3)Cl → SeCl⁻ + SiH3", "ωB97M-V": 0.6, "PBE0-D3(BJ)": 0.59, "r²SCAN-D4": 0.51, "B2GP-PLYP-D3(BJ)": 0.61, "CCSD(T)": 0.54}, {"member": "e⁻ + Te(SiH3)Cl → TeCl⁻ + SiH3", "ωB97M-V": 0.22, "PBE0-D3(BJ)": 0.24, "r²SCAN-D4": 0.14, "B2GP-PLYP-D3(BJ)": 0.25, "CCSD(T)": 0.16}], "agreement": {"margin": 0.05, "all methods": {"on_each_member's_sign": {"agree": 5, "disagree": 0}, "on_each_pair's_order": {"agree": 7, "disagree": 1, "too_close_to_tell": 2}}, "PBE0-D3(BJ) against ωB97M-V": {"on_each_member's_sign": {"agree": 5, "disagree": 0}, "on_each_pair's_order": {"agree": 9, "disagree": 0, "too_close_to_tell": 1}, "mean_difference": -0.064, "mean_absolute_difference_as_percent_of_the_mean_size": 10.4, "mean_absolute_difference_in_changes_between_members_as_percent_of_their_mean_size": 27.2}, "r²SCAN-D4 against ωB97M-V": {"on_each_member's_sign": {"agree": 5, "disagree": 0}, "on_each_pair's_order": {"agree": 8, "disagree": 1, "too_close_to_tell": 1}, "mean_difference": -0.14, "mean_absolute_difference_as_percent_of_the_mean_size": 17.8, "mean_absolute_difference_in_changes_between_members_as_percent_of_their_mean_size": 37.7}, "B2GP-PLYP-D3(BJ) against ωB97M-V": {"on_each_member's_sign": {"agree": 5, "disagree": 0}, "on_each_pair's_order": {"agree": 9, "disagree": 0, "too_close_to_tell": 1}, "mean_difference": -0.006, "mean_absolute_difference_as_percent_of_the_mean_size": 6.7, "mean_absolute_difference_in_changes_between_members_as_percent_of_their_mean_size": 17.9}, "CCSD(T) against ωB97M-V": {"on_each_member's_sign": {"agree": 5, "disagree": 0}, "on_each_pair's_order": {"agree": 10, "disagree": 0}, "mean_difference": -0.068, "mean_absolute_difference_as_percent_of_the_mean_size": 8.4, "mean_absolute_difference_in_changes_between_members_as_percent_of_their_mean_size": 12.3}}}]}